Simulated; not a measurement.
{"formula": "CaPd2Ga", "space_group": "P6_3/mmc", "property": "Bader charges", "method": {"name": "r²SCAN, with Bader's analysis of the density", "program": "our DFT code", "known_error": "In our tests on over 100 crystals, our DFT code's and VASP's mean charges of an element differed by 0.01 e in the median, and by about 0.3 e at most, in perchlorates, where our DFT code's match a calculation with all the electrons."}, "notes": ["A Bader charge is not an oxidation state: in a salt it's usually smaller, and in an alloy it also counts how the atoms share the space.", "Our own script averages the atoms' charges, and gives any maximum of the density on a bond between two like atoms of a non-metal or metalloid to those atoms.", "Electrons between the atoms, as in an electride, count as an atom's unless the density has a maximum there."], "values": {"mean_charges_e": {"Ca": 1.41, "Pd": -0.84, "Ga": 0.27}, "mean_basin_volumes_Å3": {"Ca": 13.7, "Pd": 23.0, "Ga": 17.6}}, "structure": {"cell": {"a": 4.341, "c": 9.464}, "sites": [["Ca", "2c", "1/3", "2/3", 0.25], ["Pd", "4f", "1/3", "2/3", 0.567], ["Ga", "2a", 0, 0, 0]], "relaxed_in": "r²SCAN", "starting_structure": "a calculated one from the Alexandria database"}, "ground_state": {"method": "r²SCAN", "program": "our DFT code", "energy_above_hull_meV_per_atom": 53, "magnetic_order": "none"}, "run_times": {"this_property": ["Our DFT code, r²SCAN single point with Bader charges (8 atoms, 864 k-points): 21 s on 4 vCPUs (AMD EPYC)."]}}